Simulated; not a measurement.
{"property": "capture of carriers at a defect's level", "host": "α-quartz SiO₂", "formula": "SiO2", "space_group": "P3_221", "defect": "Pd on a site of Si", "symbol": "Pd_Si", "level": "(+1/0)", "series": ["Capture at the levels of Pd_Si in α-quartz SiO₂", "Capture at the (+1/0) level of Pd_Si in α-quartz SiO₂, alone and with a neighbouring defect", "Capture at the (+1/0) level of defects on a site of Si in α-quartz SiO₂", "Capture at the (+1/0) level of Pd on a cation's site, in several hosts"], "method": "Every value is calculated by DFT, and not measured, in our plane-wave PAW DFT code. Each is under its method's name: the screened hybrid HSE06; DD-r²SCAN, which is r²SCAN with a share of 1/ε∞ = 0.417 of unscreened exact exchange; the middle-range hybrid HISS; or plain r²SCAN, whose gap is too narrow. The cell has 144 sites, on r²SCAN's lattice, with one mean-value k-point and smooth cutoffs centred on 510 eV (HSE06 and HISS) and 540 eV (DD-r²SCAN and r²SCAN). Each charge's start came from a search of many sites, shapes and spins in r²SCAN and HSE06. HSE06 relaxed those starts. To find two states that a downhill path joins, one charge's structure is then given the other charge and relaxed. Each method relaxed both states at those spins, and followed each along the line through the minima, with closed shells kept unpolarised. Lower electronic states were searched for at both minima's structures, and not at the other points. The points take a looser SCF tolerance than the default, which moved a test's energy by under 0.2 meV. Where the carrier leaves its orbital on the defect, the difference of the two curves is extended as a straight line. Levels have Kumagai and Oba's correction (Phys. Rev. B 89, 195205), and count from that method's own band edges. The ions beyond the cell are added, as a second vibration that a point charge displaces, to the relaxation energies, Huang–Rhys factors, light, barriers and cross-sections. Cross-sections follow Alkauskas, Yan and Van de Walle (Phys. Rev. B 90, 075202), on each method's anharmonic curves. All take HSE06's electron–phonon coupling with the bands within 26 meV of the edge, uncorrected for the cell's charge, and a point charge's Sommerfeld factor at HSE06's harmonic mean mass. That analysis is by our own code. There is no spin–orbit coupling, dispersion term, vibrational entropy or narrowing of the gap by vibrations.", "lab_check": {"result": "This kind missed most of the marks that were set before it was compared with measurements. Only its levels passed. The figures are HSE06's, mostly for Si, Ge and GaN, and no gate oxide or silicon nitride was checked.", "levels": "Passed in HSE06 and DD-r²SCAN, and missed in the other two. 55 of 57 were found, and missed by 0.13 eV on average (10% of the gap), and by up to 0.67. DD-r²SCAN's missed by 0.13, HISS's by 0.18 and r²SCAN's by 0.28. Differences within a host missed by 0.14 eV, which is 90% of their mean size, though those over 0.2 eV had the right sign in 93% of pairs. The only three in oxides (Ga₂O₃ and ZnO) were all about 0.4 eV too shallow (34 to 71% of their depth). HSE06's gaps of GaN and AlN are 8% too narrow, and the other hybrids' 5 to 16% too wide. Oxides' gaps may be further off.", "relaxation_energies": "Missed. 20 were too large by 0.17 eV on average (53% of the measured mean), as an offset and not a factor, and the other hybrids' were larger still. In GaN about 0.07 eV of that comes from how the measured ones are defined. Changes within a host were good to 28%, and those over 0.1 eV had the right sign in 96% of pairs. Ten phonon energies were 37% too low, largely as they leave out the ions beyond the cell.", "light": "Missed. All 16 energies were too low, by 0.45 eV on average (17%; DD-r²SCAN's missed by 12% and HISS's by 11%) and by up to 1.3 in ZnO, though changes over 0.2 eV within a host all had the right sign. Ten widths in GaN were within 11% on average, but their order was unreliable.", "cross_sections": "Missed badly. 30 of 44 got a value. The 16 that release under three times their relaxation energy were off by a median factor of 10, and by up to 10⁵. The other 14 were off by a median factor of about 6,000, and by up to 10¹⁰ or more, nearly all too low, as were all 7 at attractive centres.", "barriers": "Missed. The cross-sections' own had a value for only 11, which missed by 0.02 eV on average, or as much as their size. Of the 16 classical barriers on the curves, 8 were under 0.1 eV, and the rest were 0.12 to 2.3 eV. So a high barrier or a small cross-section here doesn't show that the real capture is slow."}, "known_error": "A random sample, of 69 levels of 25 defects, was repeated in HSE06 in a cell about twice as large, at one k-point. In gaps over 2 eV the levels moved by 0.3% of the gap on average, the relaxation energies by 1.5% of their mean and the barriers by 5% of theirs. In narrower gaps those were 1.3%, 7% and 27%, the last mostly in a few cases. Cross-sections typically moved under twofold, but at worst by over 10⁵ (in Ge). By the later, fuller set of those repeats, about one in nine distances between the minima, and one in seven Huang–Rhys factors, moved by 10% or more. Searching 26 crossings in all coordinates changed their barriers by about 20% of their mean, and lowered 5 by over 0.1 eV. In a small cell, VASP's HSE06 repeated 172 sums of the two relaxation energies to 0.3% of their mean in the wider gaps, and to 0.5% in the narrower. In one more it ended in another electronic state, and was 55% higher. A barrier that rests on an extended curve is rough. Searching 47 defects again, with three times the random moves, found a state that was over 0.1 eV lower at 5 of their 154 stable charges (3%), all in oxides.", "definitions": "Q is the mass-weighted distance along the straight line from the higher charge's minimum (x = 0) to the lower's (x = 1). A charge's relaxation energy is its energy at the other's structure above its own minimum. Its phonon energy is from the cell's curvature along Q about that minimum, and its Huang–Rhys factor counts the phonons in its relaxation. A barrier on the curves is the least classical energy at which the two states meet, with the carrier at its band's edge. Tunnelling or a crossing off the line can make a real activation energy far lower, and a repulsive centre's field adds to it. Marcus's is (released − λ)²/4λ, for the mean relaxation energy λ, where the two are within twofold. A capture is inverted if it releases more than the final charge's relaxation energy. Light's energies are vertical ones, between the level and that band's edge. They're given where they lie in the gap and both charges keep the carrier on the defect, and don't show that it glows. A width is at half height, for a Gaussian. It takes one vibration along the line for all those in the cell, and so is narrower than they would give wherever soft and stiff ones both take part. A cross-section is for direct capture by many phonons alone, into one final structure, and is the coefficient over √(3kT/m), with the density-of-states mass. It leaves out capture through excited or hydrogen-like states, other vibrations, Auger capture and light, so a real one can be far larger. The carrier is taken to be in its band, though many oxides trap holes by themselves. A host's atom between the sites, with an empty site beside it, has sometimes just swung aside by about 1 Å, with its bonds whole. A small v is a vacancy.", "notes_with_values_in_HSE06_unless_they_name_another_method": ["Some of these results are doubtful; see the notes after them."], "band_gap_eV": {"HSE06": 7.82, "DD-r²SCAN": 10.58, "HISS": 8.97, "r²SCAN": 6.61}, "level_above_valence_band_eV": {"HSE06": 0.89, "DD-r²SCAN": 2.12, "HISS": 1.16, "r²SCAN": 0.43}, "distance_between_the_minima_u½Å": {"HSE06": 3.22, "DD-r²SCAN": 2.38, "HISS": 2.82, "r²SCAN": 3.26}, "longest_move_of_an_atom_Å": {"HSE06": 0.27, "DD-r²SCAN": 0.16, "HISS": 0.22, "r²SCAN": 0.29}, "part_of_each_relaxation_energy_from_ions_beyond_the_cell_eV": 0.33, "states": [{"charge": 1, "net_spin_μB": 1, "structure_in_HSE06": "One Pd lies on a 4-fold site of Si, with 4 O at 1.82 to 1.88 Å.", "relaxation_is_a_rough_one_from_an_extended_curve_in": "r²SCAN", "relaxation_energy_eV": {"HSE06": 0.9, "DD-r²SCAN": 0.92, "HISS": 0.94, "r²SCAN": 0.8}, "phonon_energy_meV": {"HSE06": 21, "DD-r²SCAN": 29, "HISS": 24, "r²SCAN": 19}, "Huang_Rhys_factor": {"HSE06": 30.0, "DD-r²SCAN": 23.0, "HISS": 28.0, "r²SCAN": 27.0}}, {"charge": 0, "net_spin_μB": 2, "structure_in_HSE06": "One Pd lies on a 4-fold site of Si, with 4 O at 1.89 to 1.90 Å.", "relaxation_energy_eV": {"HSE06": 1.16, "DD-r²SCAN": 0.96, "HISS": 1.14, "r²SCAN": 1.03}, "phonon_energy_meV": {"HSE06": 28, "DD-r²SCAN": 32, "HISS": 30, "r²SCAN": 26}, "Huang_Rhys_factor": {"HSE06": 33.0, "DD-r²SCAN": 22.0, "HISS": 29.0, "r²SCAN": 30.0}}], "electron_capture": {"reaction": "Pd_Si(+1) + e⁻ → Pd_Si(0)", "centre": "attractive", "energy_released_eV": {"HSE06": 6.93, "DD-r²SCAN": 8.46, "HISS": 7.82, "r²SCAN": 6.18}, "barrier_rests_on_an_extended_curve_in": "HSE06, DD-r²SCAN, HISS and r²SCAN", "barrier_on_the_curves_eV": {"HSE06": "over 2.5", "DD-r²SCAN": "over 2.5", "HISS": "over 2.5", "r²SCAN": "over 2.5"}, "Marcus's_barrier_eV": {"HSE06": "over 2.5", "DD-r²SCAN": "over 2.5", "HISS": "over 2.5", "r²SCAN": "over 2.5"}, "emitted_light_eV": {"HSE06": 5.77, "DD-r²SCAN": 7.51, "HISS": 6.68, "r²SCAN": 5.15}, "its_width_at_0_K_eV": {"HSE06": 0.59, "DD-r²SCAN": 0.57, "HISS": 0.61, "r²SCAN": 0.57}, "absorbed_light_that_frees_the_carrier_eV": {"DD-r²SCAN": 9.39, "HISS": 8.75}, "doubts_on_the_cross_section": "In HSE06 the capture releases over three times its relaxation energy, where one vibration gives far too little, and other routes usually take over. The coupling is that of one of several orbitals of nearly the same energy, so the carrier's own may differ. An attractive centre often captures much faster through its hydrogen-like states.", "direct_multiphonon_cross_section_at_300_K_cm²": {"HSE06": "under 1e-24", "HISS": "under 1e-24", "r²SCAN": "under 1e-24"}, "in_HSE06": {"coupling_eV_per_u½Å": 0.039, "coupling_taken_at": "Pd_Si(0)", "Sommerfeld_factor_at_300_K": 25.0}}, "hole_capture": {"reaction": "Pd_Si(0) + h⁺ → Pd_Si(+1)", "centre": "neutral", "energy_released_eV": {"HSE06": 0.89, "DD-r²SCAN": 2.12, "HISS": 1.16, "r²SCAN": 0.43}, "barrier_rests_on_an_extended_curve_in": "DD-r²SCAN, HISS and r²SCAN", "barrier_on_the_curves_eV": {"HSE06": 0.0, "HISS": 0.02, "r²SCAN": 0.05}, "Marcus's_barrier_eV": {"HSE06": 0.0, "DD-r²SCAN": 0.37, "HISS": 0.0, "r²SCAN": 0.06}, "emitted_light_eV": {"DD-r²SCAN": 1.19, "HISS": 0.22}, "its_width_at_0_K_eV": {"DD-r²SCAN": 0.56}, "absorbed_light_that_frees_the_carrier_eV": {"HSE06": 2.05, "DD-r²SCAN": 3.07, "HISS": 2.29, "r²SCAN": 1.46}, "direct_multiphonon_cross_section_at_300_K_cm²": {"HSE06": 1.3e-15, "HISS": 6.8e-16, "r²SCAN": 3.4e-16}, "its_range_among_the_hybrids_in_decades": 0.3, "in_HSE06": {"coupling_eV_per_u½Å": 0.005, "coupling_taken_at": "Pd_Si(+1)", "Sommerfeld_factor_at_300_K": 1.0, "coefficient_at_300_K_cm³_per_s": 7.3e-09, "cross_section_cm²": {"150 K": 1.9e-15, "450 K": 9.7e-16}, "its_activation_energy_near_300_K_eV": -0.02}}, "agreement_between_methods": {"the_level_lies": {"in the gap's lower half": "HSE06, DD-r²SCAN, HISS and r²SCAN"}, "the_lower_barrier_on_the_curves_is": {"the hole's": "HSE06, DD-r²SCAN, HISS and r²SCAN"}, "the_electron's_capture_is": {"inverted": "HSE06, DD-r²SCAN, HISS and r²SCAN"}, "the_hole's_capture_is": {"not inverted": "HSE06 and r²SCAN", "inverted": "DD-r²SCAN and HISS"}, "range_of_λ_among_the_hybrids_as_percent_of_its_mean": 10}, "atoms_in_HSE06": {"orbital_that_takes_the_carrier": "By Löwdin's projections at x = 0.5 and one k-point, which can make like atoms differ, it has 36% on Pd1 (mostly d), 24% on O1 (mostly p), 22% on O2 (mostly p) and 6% on O3 (mostly p), and 1% on the half of the atoms that is furthest from the defect.", "bonds_and_near_distances_that_change_most_Å_from_+1_to_0": ["O1–O2 3.19 → 2.90", "O1–Pd1 1.822 → 1.889", "O2–Pd1 1.823 → 1.888", "Si2–O1 1.679 → 1.631", "Si1–O2 1.679 → 1.631", "Si4–O3 1.676 → 1.634", "O4–Si3 1.675 → 1.634"], "columns": "atom | place at x = 0, in Å from the defect's middle | move to x = 1, in Å | moments at x = 0 and 1, in μB | Bader charges likewise", "nearest_atoms": ["Pd1 | 0.00 0.00 0.00 | 0.06 0.11 -0.01 | 0.33 0.88 | 1.62 1.50", "O1 | 0.00 -1.04 -1.50 | -0.19 -0.14 0.12 | 0.04 0.25 | -1.08 -1.23", "O2 | -0.87 -0.50 1.52 | -0.01 -0.22 -0.12 | 0.04 0.25 | -1.09 -1.23", "O3 | 1.44 0.75 0.94 | 0.03 0.12 0.07 | 0.25 0.25 | -1.03 -1.19", "O4 | -0.05 1.60 -0.97 | 0.10 0.07 -0.11 | 0.25 0.25 | -1.04 -1.20", "Si1 | -2.46 -0.14 1.92 | 0.09 -0.11 -0.04 | 0.00 0.01 | 3.33 3.33", "Si2 | 1.12 -2.22 -1.90 | -0.14 0.02 0.06 | 0.00 0.01 | 3.33 3.33", "Si3 | -1.33 2.14 -1.91 | 0.07 0.01 -0.01 | 0.01 0.01 | 3.33 3.33", "Si4 | 2.54 -0.08 1.90 | -0.02 0.08 0.00 | 0.01 0.01 | 3.33 3.33"]}, "curves_in_HSE06": {"columns": "x | Q in u½Å | the cell's energy in eV above its own minimum, of Pd_Si(+1) | of Pd_Si(0). Brackets mark a point that the curve leaves out, as one charge's electrons are changing their state there or before it, and a dash one that wasn't obtained.", "points": ["-2.07 | -6.68 | 2.626 | –", "-1.56 | -5.02 | 1.421 | –", "-1.03 | -3.34 | 0.608 | (2.554)", "-0.50 | -1.62 | 0.141 | 1.710", "0.00 | 0.00 | 0.000 | 0.831", "0.25 | 0.81 | 0.034 | 0.488", "0.50 | 1.61 | 0.138 | 0.226", "0.75 | 2.42 | 0.315 | 0.058", "1.00 | 3.22 | 0.570 | 0.000", "1.39 | 4.48 | 1.144 | 0.150", "1.78 | 5.73 | (1.742) | 0.603", "2.18 | 7.04 | – | 1.393", "2.62 | 8.46 | – | 2.584"]}, "host_crystal": {"primitive_cell_Å": ["4.9192 0.0000 0.0000", "-2.4596 4.2602 0.0000", "0.0000 0.0000 5.4160"], "supercell_matrix": [[-2, 1, 0], [-2, -3, 0], [2, 1, 2]], "nearest_image_Å": 13, "means_over_directions_in_r²SCAN": {"optical_permittivity": 2.4, "static_permittivity": 4.5, "mean_longitudinal_optical_phonon_meV": 124}, "masses_of_one_band_and_valley_in_HSE06": {"electron": {"density_of_states": 0.49, "harmonic_mean": 0.49}, "hole": {"density_of_states": 4.2, "harmonic_mean": 3.0}}}, "notes_on_the_results": {"notes_with_values_in_HSE06_unless_they_name_another_method": ["In the search for starts Pd_Si(0) had another spin within 0.1 eV, so its spin is undecided.", "In DD-r²SCAN an atom ended over 0.25 Å from its start, so the values are for another structure than HSE06's.", "A level that involves a strongly relaxed state can depend on the cell. "]}, "run_times": ["HSE06 relaxation and search for lower electronic states in our DFT code, 3 runs (144 atoms): 26 to 33 s each on one H200.", "HSE06 in our DFT code: both charges' relaxations, the points of both curves, and the searches for lower electronic states (144 atoms): 194 s on one H200.", "HSE06 relaxation of the perfect supercell, and band edges in the primitive cell, in our DFT code (144 atoms): 15 s on one H200.", "HSE06 electron–phonon couplings with the band edges in our DFT code (144 atoms): 141 s on one H200.", "DD-r²SCAN in our DFT code: both charges' relaxations, the points of both curves, and the searches for lower electronic states (144 atoms): 321 s on one H200.", "DD-r²SCAN relaxation of the perfect supercell, and band edges in the primitive cell, in our DFT code (144 atoms): 14 s on one H200.", "HISS in our DFT code: both charges' relaxations, the points of both curves, and the searches for lower electronic states (144 atoms): 243 s on one H200.", "HISS relaxation of the perfect supercell, and band edges in the primitive cell, in our DFT code (144 atoms): 24 s on one H200.", "r²SCAN in our DFT code: both charges' relaxations, the points of both curves, and the searches for lower electronic states (144 atoms): 521 s on 32 vCPUs (AMD EPYC).", "r²SCAN relaxation of the perfect supercell, and band edges in the primitive cell, in our DFT code (144 atoms): 10 s on 32 vCPUs (AMD EPYC)."]}